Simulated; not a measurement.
{"formula": "Ba3MgTaNbO9", "space_group": "P3m1", "property": "infrared spectrum", "method": {"name": "r²SCAN, from the harmonic vibrations at Γ and the Born charges", "program": "dft", "known_error": "In our tests of r²SCAN on 200 measured infrared and Raman lines of 41 crystals, half of the frequencies were within 1.6% and nine in ten within 7%, soft ones worst, but no intensity was compared with a measurement."}, "notes": ["By symmetry, the optical modes are 11A1 + 14E, seen in both Raman and infrared spectra; and 3A2, seen in neither.", "Only a few kinds of bond are examined in naming a mode's motion, so it may also stretch others.", "The lines are at their harmonic, transverse frequencies. Stability away from Γ wasn't calculated. Intensities are areas, averaged over directions and for a mole of the formula as it's written. A relative one has the largest as 100, and is null where symmetry forbids the line. Brackets give the direction of the field that is absorbed. Only the main shares of the kinetic energy are given.", "The values leave out spin–orbit coupling.", "The remaining notes are on the crystal's structure and ground state.", "In a wide-gap oxide of Ti, V, Nb, Ta, Mo or W, the gap in r²SCAN is typically 0 to 15% below the measured edge of absorption, by our tests."], "structure": {"cell": {"a": 5.783, "c": 7.101}, "sites": [["Ba", "1a", 0, 0, 0], ["Ba", "1b", "1/3", "2/3", 0.3362], ["Ba", "1c", "2/3", "1/3", 0.667], ["Mg", "1a", 0, 0, 0.5028], ["Ta", "1b", "1/3", "2/3", 0.8237], ["Nb", "1c", "2/3", "1/3", 0.1797], ["O", "3d", 0.1718, 0.8282, 0.6748], ["O", "3d", 0.4993, 0.5007, 0.9996], ["O", "3d", 0.8282, 0.1718, 0.3249]], "relaxed_in": "r²SCAN", "starting_structure": "a calculated one from the Materials Project"}, "values": {"infrared_active_lines": 25, "strongest_line_cm-1": 205, "its_intensity_km_per_mol": 6156, "total_intensity_km_per_mol": 16986, "highest_polar_longitudinal_frequency_cm-1": 803, "lines": [{"frequency_cm-1": 100, "symmetry": "A1 (∥ c)", "relative_intensity": 0, "raman_active": true, "kinetic_energy": "Ba 92%"}, {"frequency_cm-1": 101, "symmetry": "E (⊥ c)", "relative_intensity": 0, "raman_active": true, "kinetic_energy": "Ba 88%"}, {"frequency_cm-1": 103, "symmetry": "A1 (∥ c)", "relative_intensity": 0, "raman_active": true, "kinetic_energy": "Ba 92%"}, {"frequency_cm-1": 112, "symmetry": "E (⊥ c)", "relative_intensity": 0, "raman_active": true, "kinetic_energy": "Ba 95%"}, {"frequency_cm-1": 135, "symmetry": "E (⊥ c)", "relative_intensity": 19, "raman_active": true, "kinetic_energy": "Ba 54%, O 22%, Ta 19%"}, {"frequency_cm-1": 136, "symmetry": "A1 (∥ c)", "relative_intensity": 9, "raman_active": true, "kinetic_energy": "Ba 53%, O 21%, Ta 17%"}, {"frequency_cm-1": 166, "symmetry": "E (⊥ c)", "relative_intensity": 4, "raman_active": true, "kinetic_energy": "O 59%, Nb 19%"}, {"frequency_cm-1": 168, "symmetry": "A2", "relative_intensity": null, "raman_active": false, "kinetic_energy": "O 100%"}, {"frequency_cm-1": 171, "symmetry": "E (⊥ c)", "relative_intensity": 5, "raman_active": true, "kinetic_energy": "O 95%"}, {"frequency_cm-1": 181, "symmetry": "A2", "relative_intensity": null, "raman_active": false, "kinetic_energy": "O 100%"}, {"frequency_cm-1": 205, "symmetry": "E (⊥ c)", "relative_intensity": 100, "raman_active": true, "kinetic_energy": "O 68%, Ta 17%"}, {"frequency_cm-1": 234, "symmetry": "A1 (∥ c)", "relative_intensity": 7, "raman_active": true, "kinetic_energy": "Ta 42%, O 25%, Nb 25%"}, {"frequency_cm-1": 261, "symmetry": "A2", "relative_intensity": null, "raman_active": false, "kinetic_energy": "O 100%"}, {"frequency_cm-1": 262, "symmetry": "E (⊥ c)", "relative_intensity": 7, "raman_active": true, "kinetic_energy": "O 95%"}, {"frequency_cm-1": 278, "symmetry": "A1 (∥ c)", "relative_intensity": 46, "raman_active": true, "kinetic_energy": "O 41%, Mg 34%, Nb 23%"}, {"frequency_cm-1": 279, "symmetry": "E (⊥ c)", "relative_intensity": 6, "raman_active": true, "kinetic_energy": "O 54%, Nb 33%"}, {"frequency_cm-1": 313, "symmetry": "E (⊥ c)", "relative_intensity": 9, "raman_active": true, "kinetic_energy": "Mg 88%"}, {"frequency_cm-1": 321, "symmetry": "A1 (∥ c)", "relative_intensity": 1, "raman_active": true, "kinetic_energy": "Mg 55%, O 20%, Nb 18%"}, {"frequency_cm-1": 382, "symmetry": "E (⊥ c)", "relative_intensity": 0, "raman_active": true, "kinetic_energy": "O 94%"}, {"frequency_cm-1": 407, "symmetry": "E (⊥ c)", "relative_intensity": 0, "raman_active": true, "kinetic_energy": "O 99%"}, {"frequency_cm-1": 429, "symmetry": "A1 (∥ c)", "relative_intensity": 0, "raman_active": true, "kinetic_energy": "O 94%"}, {"frequency_cm-1": 435, "symmetry": "A1 (∥ c)", "relative_intensity": 0, "raman_active": true, "kinetic_energy": "O 92%"}, {"frequency_cm-1": 498, "symmetry": "E (⊥ c)", "relative_intensity": 13, "raman_active": true, "kinetic_energy": "O 99%", "motion": "stretches Ta–O and Nb–O"}, {"frequency_cm-1": 566, "symmetry": "A1 (∥ c)", "relative_intensity": 21, "raman_active": true, "kinetic_energy": "O 94%", "motion": "stretches Ta–O and Nb–O"}, {"frequency_cm-1": 568, "symmetry": "E (⊥ c)", "relative_intensity": 0, "raman_active": true, "kinetic_energy": "O 92%", "motion": "stretches Nb–O and Ta–O"}, {"frequency_cm-1": 620, "symmetry": "E (⊥ c)", "relative_intensity": 26, "raman_active": true, "kinetic_energy": "O 95%", "motion": "stretches Ta–O and Nb–O"}, {"frequency_cm-1": 784, "symmetry": "A1 (∥ c)", "relative_intensity": 0, "raman_active": true, "kinetic_energy": "O 96%", "motion": "stretches Nb–O"}, {"frequency_cm-1": 802, "symmetry": "A1 (∥ c)", "relative_intensity": 0, "raman_active": true, "kinetic_energy": "O 99%", "motion": "stretches Ta–O"}]}, "ground_state": {"method": "r²SCAN", "program": "dft", "energy_above_hull_meV_per_atom": 0, "magnetic_order": "none"}, "notes_on_the_results": {"notes": ["The Born charges, as means over directions and each element's atoms, are 2.76 for Ba, 2.81 for Mg, 6.47 for Ta, 6.39 for Nb and −2.66 for O. A line's dipole needn't follow from the mean Born charges, since their principal values run from 2.09 to 3.08 for Ba and from −5.03 to −1.82 for O."]}, "run_times": {"this_property": ["r²SCAN DFPT Γ-point phonons, permittivity and Born charges with their ground state (15 atoms, 4×4×4 k-mesh, further k-points of its own for the field's response): 3.1 min on 4 vCPUs (Intel Xeon Platinum 8259CL)."]}}